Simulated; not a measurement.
{"material": "amorphous SiO₂/largely crystalline HfO₂ with an oxide layer of 50% Ce and 50% Sc", "family": "dipole layers between amorphous silica and largely crystalline hafnia", "design": {"dopant": "Sc", "codopant": "Ce", "share": 50}, "added_cations_1e14_per_cm2": {"Ce": 3.63, "Sc": 3.63}, "method": "Learned potentials made this structure. NEP89 quenched the two films, and PET-MAD relaxed them, and then, with every mass set to 25 u, melted the middle of the stack at 5000 K, held it at 3200 K for 4.5 ps, cooled it to 1400 K in 9 ps and then to 100 K, and relaxed it. r²SCAN at 500 eV (PAW, Γ point, dipole correction) then relaxed it for up to 12 steps, towards 0.12 eV/Å. Atoms tagged 0 stayed where the potentials put them, and those tagged 2 moved as one body. The undoped stacks' and crystalline oxides' values were calculated beforehand in the DFT code, with the same PAW files. A threshold shift is the vacuum step of a blank, which is the same stack with a layer of HfO₂, less this stack's.", "check_against_measurements": "This method missed its check: for six elements, differences between mean shifts were 0.32 V off, where 0.25 was allowed and predicting no change gives 0.44. That supports a large change's direction, and not its size. The other quantities are unchecked. No measured shift was compared for Ce. Measured with Sc alone, in other stacks: −0.05 V for a whole film of its oxide, with fixed charge taken out (Adachi et al., ECS Transactions 11(4), 157, 2007).", "limits": "There is no silicon channel, gate metal or fixed charge, and the layer was put at the interface by hand. The potentials have no explicit long-range electrostatics. PET-MAD's energies favour large dipoles more than r²SCAN's do, so it probably exaggerates differences between layers. The slab's free faces can set its gap. The melt's height is fixed by an assumed volume for each oxide, which the added thickness mostly repeats.", "note": "This is one small glass. Its step scatters from glass to glass by 0.6 to 1.2 V, depending on the layer, so only the mean of many is a prediction. A state's shares are as the DFT code divides it among the atoms, and another division would give other shares.", "zero_of_the_shifts": "The blank only adds HfO₂ to HfO₂, which should shift nothing, yet its vacuum step lies 0.26 ± 0.05 V from that of the stack with no layer, for an unknown cause. So the zero of these shifts is unsure by about that much, and those from the blank were mostly more negative than the measured ones.", "threshold_shift_of_all_cells_V": {"mean": -0.417, "standard_error": 0.062, "cells": 126, "mean_from_the_stack_with_no_layer": -0.152}, "r2SCAN": {"vacuum_step_hafnia_less_silica_eV": -0.743, "slab_gap_eV": 1.415, "highest_filled_state_shares": {"O": 0.95, "Si": 0.0, "Hf": 0.05, "Ce": 0.0, "Sc": 0.0}, "lowest_empty_state_shares": {"O": 0.03, "Si": 0.0, "Hf": 0.0, "Ce": 0.97, "Sc": 0.0}, "threshold_shift_V": -0.547, "largest_force_left_eV_per_angstrom": 0.104, "dopants": {"Ce": {"effective_coordination_number": 5.04, "oxygen_bond_angstrom": 2.244, "share_of_its_oxygens_on_Si": 0.22, "share_of_its_oxygens_on_Hf": 0.72}, "Sc": {"effective_coordination_number": 4.74, "oxygen_bond_angstrom": 2.077, "share_of_its_oxygens_on_Si": 0.65, "share_of_its_oxygens_on_Hf": 0.45}}, "Si_O_Si_bridges": 40, "oxygens_on_one_Si": 16, "O_O_bonds": 0}, "structure_from_the_learned_potentials": {"cell_angstrom": [10.5, 10.5, 29.0], "elements": "O Si O Si O O O Si Si Si Si O O O O O O O Si O O O O O O O O Si Si O O O Si Si Si Si O O O O O Si O Si Si O O Si O O O Si Si Si O O Si O O O O O O O O O O Si Si O O Si O O O Hf Hf O O O O Hf Hf O O Hf O O O Hf Hf O Hf O O O O O O Hf Hf Hf O Hf Hf O O O O O O O O O Hf Hf Hf O O O O Hf Hf O O O Hf O O Hf O Hf Hf O Hf O O O O Hf O O O O Ce O O O Ce O O Ce O Sc Ce O O Sc O Sc O Sc O O O O", "tags": "0001110010001000011100110010001011000011000011100001111111001111101111101221112211222212211111211122221112111111111222212222221111212121221222221111111111111111111111", "positions_angstrom": [[5.39, 8.342, 5.734], [2.246, 3.444, 5.817], [2.34, 6.485, 7.802], [2.528, 9.248, 11.206], [8.896, 5.529, 10.236], [6.074, 9.52, 14.604], [1.194, 2.421, 5.1], [0.856, 8.887, 6.316], [7.784, 4.42, 9.932], [4.861, 2.137, 6.432], [2.404, 6.354, 6.172], [0.125, 1.775, 7.425], [9.773, 9.54, 10.36], [1.341, 10.381, 5.878], [5.27, 7.155, 8.049], [6.27, 3.005, 6.444], [5.158, 4.375, 8.292], [3.726, 3.045, 10.334], [2.642, 1.846, 10.859], [4.192, 5.895, 11.81], [3.773, 2.955, 5.525], [7.704, 4.504, 8.328], [8.135, 2.389, 14.418], [3.52, 8.358, 12.256], [3.962, 6.274, 5.804], [1.108, 8.76, 7.913], [2.458, 8.284, 9.919], [6.443, 4.4, 7.297], [5.823, 9.786, 6.347], [7.312, 9.922, 5.758], [7.619, 0.339, 10.257], [1.628, 7.661, 5.577], [10.191, 5.358, 13.163], [7.214, 1.777, 10.807], [0.986, 2.712, 8.405], [5.941, 8.342, 8.905], [6.418, 5.698, 6.305], [5.719, 9.681, 7.976], [3.072, 0.248, 10.93], [1.164, 9.197, 12.082], [4.353, 1.982, 7.983], [0.433, 1.247, 5.921], [5.031, 0.62, 5.874], [8.786, 10.09, 6.311], [10.117, 9.84, 11.966], [5.17, 8.197, 10.328], [8.568, 5.728, 13.114], [1.553, 7.498, 8.815], [9.752, 8.802, 6.048], [9.444, 0.815, 5.459], [1.853, 4.984, 5.482], [2.158, 3.88, 15.084], [10.444, 5.144, 10.141], [4.806, 7.394, 11.694], [10.204, 0.881, 12.426], [2.482, 2.456, 12.318], [6.633, 2.347, 13.752], [6.071, 2.299, 9.806], [0.121, 3.906, 9.052], [8.699, 10.322, 7.926], [7.54, 8.391, 9.252], [6.463, 4.916, 10.67], [2.212, 4.777, 13.712], [0.588, 6.531, 9.627], [1.539, 1.859, 9.668], [2.088, 3.343, 7.416], [0.335, 4.864, 11.693], [8.455, 9.748, 9.427], [4.815, 3.01, 9.128], [8.293, 2.997, 10.619], [6.744, 1.537, 12.333], [5.295, 6.881, 6.447], [5.933, 6.191, 18.039], [7.731, 0.595, 23.896], [7.403, 9.345, 22.083], [1.524, 0.872, 16.746], [5.374, 9.321, 19.683], [6.137, 9.098, 17.875], [10.172, 0.6, 23.845], [4.874, 9.351, 21.886], [1.586, 2.336, 15.111], [2.372, 7.313, 13.847], [1.04, 4.095, 22.372], [2.48, 4.093, 23.898], [4.921, 7.599, 23.845], [8.877, 5.845, 23.472], [5.992, 7.51, 20.27], [7.731, 4.095, 23.9], [2.154, 2.345, 22.084], [10.353, 2.274, 19.624], [4.818, 5.677, 16.302], [2.536, 8.873, 14.978], [5.02, 5.757, 19.715], [3.976, 6.56, 14.645], [2.481, 0.594, 23.898], [5.974, 4.074, 20.224], [3.531, 9.084, 19.252], [0.792, 0.621, 20.313], [7.403, 2.346, 22.084], [3.625, 5.844, 23.473], [3.626, 9.343, 23.471], [6.29, 4.096, 22.373], [6.283, 0.564, 20.261], [2.017, 4.509, 18.334], [7.589, 7.432, 17.543], [2.153, 9.345, 22.083], [0.822, 4.083, 20.018], [6.279, 4.232, 16.101], [3.816, 3.782, 15.243], [6.363, 1.912, 17.782], [8.88, 8.052, 19.107], [3.545, 0.939, 16.67], [3.082, 5.993, 19.444], [9.097, 2.755, 17.048], [4.897, 2.522, 16.495], [1.04, 0.595, 22.372], [8.877, 2.345, 23.473], [10.172, 4.1, 23.842], [10.126, 2.352, 21.888], [8.503, 6.628, 15.826], [7.732, 7.595, 23.897], [1.041, 7.595, 22.37], [8.876, 9.345, 23.472], [2.481, 7.593, 23.896], [10.125, 9.354, 21.886], [10.124, 5.854, 21.886], [6.841, 2.394, 19.636], [4.035, 4.147, 17.834], [5.725, 1.663, 14.904], [10.249, 9.49, 19.598], [2.153, 5.843, 22.083], [2.219, 7.772, 18.527], [6.29, 7.595, 22.372], [8.557, 5.637, 18.182], [6.29, 0.594, 22.371], [9.212, 0.583, 18.746], [7.404, 5.844, 22.086], [10.172, 7.6, 23.842], [3.541, 7.241, 17.107], [3.626, 2.344, 23.474], [4.876, 2.351, 21.889], [4.921, 4.099, 23.844], [4.922, 0.596, 23.844], [4.874, 5.854, 21.888], [4.577, 8.981, 15.919], [0.857, 7.795, 20.194], [8.594, 3.121, 19.742], [10.279, 0.668, 15.661], [8.279, 0.712, 16.657], [6.136, 7.355, 12.624], [0.852, 6.182, 18.21], [7.71, 8.168, 14.292], [0.476, 6.697, 13.657], [6.716, 5.405, 12.501], [8.588, 4.502, 16.153], [6.103, 7.277, 15.846], [8.307, 9.133, 16.348], [9.891, 6.18, 19.561], [9.088, 9.049, 12.924], [10.241, 2.007, 14.048], [1.296, 2.35, 18.063], [3.724, 4.056, 12.636], [1.602, 4.652, 16.375], [1.081, 9.526, 17.965], [10.204, 4.1, 14.216], [5.837, 3.736, 13.255]]}, "structure_after_r2SCAN": {"cell_angstrom": [10.5, 10.5, 29.0], "elements": "O Si O Si O O O Si Si Si Si O O O O O O O Si O O O O O O O O Si Si O O O Si Si Si Si O O O O O Si O Si Si O O Si O O O Si Si Si O O Si O O O O O O O O O O Si Si O O Si O O O Hf Hf O O O O Hf Hf O O Hf O O O Hf Hf O Hf O O O O O O Hf Hf Hf O Hf Hf O O O O O O O O O Hf Hf Hf O O O O Hf Hf O O O Hf O O Hf O Hf Hf O Hf O O O O Hf O O O O Ce O O O Ce O O Ce O Sc Ce O O Sc O Sc O Sc O O O O", "tags": "0001110010001000011100110010001011000011000011100001111111001111101111101221112211222212211111211122221112111111111222212222221111212121221222221111111111111111111111", "positions_angstrom": [[5.39, 8.342, 5.734], [2.246, 3.444, 5.817], [2.34, 6.485, 7.802], [2.563, 9.316, 11.127], [8.888, 5.595, 10.149], [5.782, 9.736, 14.179], [1.194, 2.421, 5.1], [0.856, 8.887, 6.316], [7.792, 4.456, 9.926], [4.861, 2.137, 6.432], [2.404, 6.354, 6.172], [0.125, 1.775, 7.425], [9.814, 9.578, 10.3], [1.341, 10.381, 5.878], [5.27, 7.155, 8.049], [6.27, 3.005, 6.444], [5.158, 4.375, 8.292], [3.68, 3.105, 10.283], [2.646, 1.881, 10.83], [4.327, 5.942, 11.778], [3.773, 2.955, 5.525], [7.704, 4.504, 8.328], [8.135, 2.603, 14.342], [3.51, 8.454, 12.216], [3.962, 6.274, 5.804], [1.108, 8.76, 7.913], [2.469, 8.303, 9.893], [6.443, 4.4, 7.297], [5.823, 9.786, 6.347], [7.312, 9.922, 5.758], [7.634, 0.357, 10.244], [1.628, 7.661, 5.577], [10.124, 5.492, 13.111], [7.226, 1.793, 10.796], [0.986, 2.712, 8.405], [5.941, 8.342, 8.905], [6.418, 5.698, 6.305], [5.719, 9.681, 7.976], [3.125, 0.294, 10.852], [1.199, 9.28, 12.042], [4.353, 1.982, 7.983], [0.433, 1.247, 5.921], [5.031, 0.62, 5.874], [8.786, 10.09, 6.311], [10.142, 9.96, 11.884], [5.145, 8.269, 10.312], [8.489, 5.758, 13.084], [1.553, 7.498, 8.815], [9.752, 8.802, 6.048], [9.444, 0.815, 5.459], [1.853, 4.984, 5.482], [2.024, 4.126, 14.803], [10.42, 5.158, 10.114], [4.79, 7.478, 11.689], [10.246, 1.008, 12.292], [2.496, 2.456, 12.296], [6.636, 2.441, 13.682], [6.027, 2.293, 9.854], [0.121, 3.906, 9.052], [8.699, 10.322, 7.926], [7.54, 8.395, 9.263], [6.473, 4.954, 10.642], [2.099, 4.92, 13.394], [0.619, 6.535, 9.654], [1.531, 1.852, 9.657], [2.088, 3.343, 7.416], [0.209, 4.87, 11.677], [8.458, 9.754, 9.418], [4.808, 3.018, 9.124], [8.289, 3.022, 10.595], [6.818, 1.528, 12.34], [5.295, 6.881, 6.447], [5.737, 6.577, 17.822], [7.413, 1.056, 23.634], [7.084, 9.806, 21.821], [1.437, 1.17, 16.564], [5.066, 9.77, 19.459], [5.864, 9.49, 17.659], [9.853, 1.061, 23.583], [4.556, 9.813, 21.625], [1.519, 2.561, 14.947], [2.102, 7.8, 13.792], [0.722, 4.556, 22.11], [2.162, 4.555, 23.636], [4.603, 8.061, 23.583], [8.558, 6.306, 23.21], [5.732, 7.98, 20.014], [7.412, 4.556, 23.638], [1.835, 2.806, 21.822], [10.039, 2.712, 19.202], [4.644, 6.078, 16.079], [2.283, 9.354, 14.928], [4.768, 6.237, 19.492], [3.689, 6.925, 14.475], [2.162, 1.055, 23.636], [5.688, 4.558, 19.98], [3.243, 9.445, 19.037], [0.468, 1.096, 20.028], [7.085, 2.808, 21.822], [3.307, 6.306, 23.211], [3.308, 9.805, 23.21], [5.972, 4.558, 22.111], [5.95, 1.015, 19.997], [1.83, 4.852, 18.045], [7.359, 7.834, 17.362], [1.834, 9.806, 21.821], [0.48, 4.536, 19.667], [6.154, 4.682, 15.811], [3.716, 3.953, 14.868], [6.264, 2.409, 17.562], [8.674, 8.448, 18.839], [3.487, 1.256, 16.53], [2.838, 6.329, 19.151], [9.134, 3.182, 17.082], [4.742, 2.885, 16.309], [0.721, 1.056, 22.11], [8.558, 2.807, 23.211], [9.853, 4.562, 23.58], [9.807, 2.813, 21.626], [8.332, 7.026, 15.687], [7.413, 8.056, 23.635], [0.722, 8.056, 22.108], [8.558, 9.806, 23.21], [2.162, 8.055, 23.634], [9.806, 9.816, 21.624], [9.806, 6.315, 21.624], [6.542, 2.861, 19.462], [3.881, 4.468, 17.511], [5.812, 1.813, 14.933], [10.029, 9.893, 19.379], [1.835, 6.305, 21.821], [1.974, 8.139, 18.232], [5.972, 8.056, 22.11], [8.328, 5.999, 17.992], [5.971, 1.056, 22.109], [8.913, 0.915, 18.5], [7.085, 6.306, 21.824], [9.853, 8.061, 23.58], [3.398, 7.669, 16.903], [3.307, 2.805, 23.212], [4.557, 2.812, 21.627], [4.602, 4.56, 23.582], [4.603, 1.058, 23.582], [4.556, 6.315, 21.626], [4.469, 9.43, 15.718], [0.615, 8.171, 19.92], [8.293, 3.528, 19.545], [10.139, 0.996, 15.539], [8.11, 1.156, 16.471], [6.148, 7.476, 12.571], [0.636, 6.538, 17.866], [7.549, 8.483, 14.122], [0.341, 6.875, 13.576], [6.629, 5.482, 12.468], [8.451, 4.896, 16.067], [5.916, 7.659, 15.638], [7.975, 9.576, 16.092], [9.744, 6.533, 19.328], [9.105, 9.202, 12.837], [10.219, 2.214, 13.899], [1.222, 2.696, 17.822], [3.687, 4.124, 12.577], [1.624, 5.01, 16.079], [0.872, 9.902, 17.739], [10.226, 4.303, 14.235], [5.817, 3.747, 13.122]]}, "run_times": ["melt and quench of 2 cells with the learned potential PET-MAD, 64 runs (166 atoms): 2,159 to 4,455 s each on 4 vCPUs (AMD EPYC, Intel Xeon).", "r²SCAN relaxation, 127 runs (166 atoms): 387 to 5,953 s each on 16 vCPUs (AMD EPYC, Intel Xeon).", "HSE06 single point, 4 runs (166 atoms): 468 to 1,099 s each on 16 vCPUs (AMD EPYC, Intel Xeon)."]}